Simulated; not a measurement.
{"formula": "BaMoO4", "space_group": "I4_1/amd", "property": "surface energy and band edges", "of": {"face": "(1 1 0)", "termination": "2 O, with BaMo at 0.99 Å beneath it as cut"}, "method": {"name": "r²SCAN on a slab, with HSE06 for the band edges that are marked so", "program": "dft", "known_error": "In our tests on ten faces, ionisation energies were on average 0.4 eV off in HSE06 and 0.8 in r²SCAN, and up to 1.1 and 1.7 too low (MgO), and seven faces' affinities 0.3 and 0.4 eV off on average, and up to 0.9 and 1.2; the surface energy is untested."}, "notes": ["The band edges are the crystal's own, and leave out the face's states in the gap.", "The cut breaks 9.9 Ba–O (2.71 Å) bonds per nm², for the two new faces together.", "The slab is bare and stoichiometric. A learned potential (PET-OMat) chose its cut and starting positions, from which r²SCAN relaxed it, with its middle held. A reconstruction may have been missed.", "The remaining notes are on the crystal's structure and ground state.", "In a wide-gap oxide of Ti, V, Nb, Ta, Mo or W, the gap in r²SCAN is typically 0 to 15% below the measured edge of absorption, by our tests."], "caution": "The crystal's structure or ground state is in some doubt; see the notes after the results.", "values": {"surface_energy_J_per_m2": 0.43, "ionisation_energy_eV": 7.72, "electron_affinity_eV": 3.36, "ionisation_energy_hse06_eV": 8.48, "electron_affinity_hse06_eV": 3.06, "gap_at_face_eV": 4.0, "filled_surface_states_above_valence_top_eV": 0.36, "tensile_surface_stress_averaged_over_directions_N_per_m": 0.7, "outer_atoms_move_out_from_slab_middle_A": {"O": -0.03}}, "structure": {"origin_choice": 2, "cell": {"a": 8.018, "c": 7.14}, "sites": [["Ba", "4a", 0, 0.75, 0.125], ["Mo", "4b", 0, 0.25, 0.375], ["O", "16h", 0, 0.076, 0.2227]], "relaxed_in": "r²SCAN", "starting_structure": "a calculated one from the Open Quantum Materials Database", "slab": {"atoms": 36, "thickness_A": 17.0, "surface_cell": {"a": 6.7, "b": 6.7, "gamma": 115.6}}}, "ground_state": {"method": "r²SCAN", "program": "dft", "energy_above_hull_meV_per_atom": 35, "magnetic_order": "none"}, "notes_on_the_results": {"notes": ["The remaining notes are on the crystal's structure and ground state.", "The crystal lies 35 meV per atom above another structure of this formula, a measured one (COD 2300459) in space group I4_1/a."]}, "run_times": {"this_property": ["The learned potential PET-OMat, first guess at the structure, which DFT may not use (12 atoms): 8 s on 4 vCPUs (Intel Xeon).", "The learned potential PET-OMat, screening and relaxations of candidate slabs, 3 runs (at most 128 atoms): from 56 s (1 face) to 9.5 min (14 faces) on 16 vCPUs (AMD EPYC), summing to 13 min.", "r²SCAN relaxation in a fixed cell, 8 runs (cell with vacuum): from 12 s (24 atoms, 9 k-points, 5 steps) to 23 s (60 atoms, 6 k-points, 6 steps) on 16 vCPUs (AMD EPYC), summing to 2.2 min.", "r²SCAN single point, 13 runs: from 10 s (12 atoms, 54 k-points) to 41 s (36 atoms, 9 k-points, cell with vacuum) on 4 vCPUs (AMD EPYC), summing to 4.8 min.", "r²SCAN single point, 2 runs (9 k-points, cell with vacuum): 12 s (36 atoms) and 16 s (60 atoms) on 16 vCPUs (AMD EPYC).", "r²SCAN single point with band energies, 4 runs (9 k-points, cell with vacuum): from 21 s (36 atoms, bands at 13 k-points) to 34 s (60 atoms, bands at 16 k-points) on 16 vCPUs (AMD EPYC), summing to 1.7 min.", "r²SCAN single point with band energies (12 atoms, 3×3×3 k-mesh, bands at 1 k-point): 6 s on 4 vCPUs (AMD EPYC).", "HSE06 single point with band energies (12 atoms, 3×3×3 k-mesh, bands at 1 k-point): 7 s on 16 vCPUs (AMD EPYC).", "HSE06 single point, 4 runs (4 k-points, cell with vacuum): from 19 s (24 atoms) to 33 s (36 atoms) on 16 vCPUs (AMD EPYC), summing to 1.7 min.", "Together these used 5.3 vCPU-hours.", "These runs were for 4 cuts of its faces together."]}}